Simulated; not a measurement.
{"material": "amorphous Ge₁₇Te₄₅Se₃₈", "family": "selector and phase-change alloys", "design": {"base": "Te", "second": "Ge", "second_percent": 17, "third": "Se", "third_percent": 38, "fourth": null, "fourth_percent": 0}, "nominal_atomic_percent": {"Ge": 17.0, "Se": 38.0, "Te": 45.0}, "method": "One cell of this glass, which learned potentials quenched from the melt and DFT then relaxed. One cell's values scatter about the glass's. The melts were cooled under a load, which was chosen to bring six trial glasses near their measured densities. So fast a quench leaves more disorder than a real glass has, and the composition may really crystallise or unmix. VASP then calculated the cells in r²SCAN+rVV10 at one k-point, without spin. A cell counts as relaxed if no force is over 0.15 eV/Å. A learned potential proposes how the ions follow a strain or a field, and directions in which it slides are pinned. That can leave one cell's modulus a fifth too high. The moduli are Voigt's averages, an upper bound. Neighbours are counted within 0.4 Å of the sum of their covalent radii but not across four-membered rings, and their means are over the atoms. The mean bond length averages each kind of bond's median. The formation energy is from the elements' crystals and molecules, whose runs had their own cutoff and k-meshes, with no correction. The electrons' responses are plain r²SCAN's. The spectrum is of independent electrons on a finer mesh, with the empty bands raised by HSE06's shift. Tauc's line is fitted where α is 100,000 to 400,000 per cm. The index is at 1550 nm, from that spectrum alone. The index leaves out the defects' absorption, below the Tauc gap or under 0.25 eV in r²SCAN. A nearly gapless cell's index can be a fifth from the others'.", "check_against_measurements": {"summary": "Against measurements on chalcogenide films and glasses, this method's mean error, and its root-mean-square error in a change, were: density 3% low and 4% (32 cases, and 1 with no value); Young's modulus 14% low and 20% (32 cases); index 7% high and 11% (18 cases); dielectric constant κ 4% high and 24% (8 cases, and 2 with no value); Tauc gap 22% low and 29% (27 cases). Over amorphous materials of all sorts, they were 1% high and 2% for 50 bond lengths, and 1% high and 13% for 53 coordination numbers. Between like materials the Tauc gap did no better than predicting no change. There were too few cases to judge dielectric constant κ. No formation energy or thermal conductivity was compared.", "properties": {"density": {"bar": "met", "least_change_taken_as_resolved": "10%"}, "Young's modulus": {"bar": "missed, with an error in a change of 20%, against a bar of 13% and 44% for predicting no change", "least_change_taken_as_resolved": "22%"}, "refractive index": {"bar": "missed, with an error in a change of 11%, against a bar of 3.5% and 22% for predicting no change", "least_change_taken_as_resolved": "13%"}, "mean bond length": {"bar": "missed, with an error in a change of 2.7% among films, against a bar of 2% and 22% for predicting no change", "least_change_taken_as_resolved": "4%"}, "mean coordination number": {"bar": "missed, with an error in a change of 13% (15% among films), against a bar of 10% and 69% for predicting no change", "least_change_taken_as_resolved": "17%"}}, "failed": {"Tauc gap, between like materials": "an error in a change of 29%, against a bar of 9% and 24% for predicting no change"}}, "atoms_in_the_cell": {"Ge": 17, "Se": 38, "Te": 45}, "density_g_per_cm3": 4.918, "youngs_modulus_gpa": 17.679, "mean_coordination": 2.44, "mean_bond_length_angstrom": 2.555, "formation_energy_ev_per_atom": -0.04, "refractive_index": 3.238, "tauc_gap_ev": 1.065, "bulk_modulus_gpa": 12.458, "shear_modulus_gpa": 6.996, "electronic_dielectric_constant": 9.613, "hse06_gap_between_levels_at_gamma_ev": 1.34, "failures": [], "structure_from_the_learned_potential": {"cubic_cell_side_angstrom": 14.919, "positions_angstrom": {"Ge": [[10.11, 0.301, 11.517], [0.506, 12.398, 5.385], [13.937, 2.0, 2.551], [12.773, 0.068, 4.671], [8.281, 2.424, 10.215], [10.397, 9.572, 11.742], [13.264, 5.448, 3.514], [0.258, 1.73, 14.213], [10.084, 12.546, 13.965], [13.131, 14.316, 13.099], [9.506, 7.713, 14.597], [12.258, 7.644, 9.457], [12.082, 7.054, 6.386], [7.774, 3.148, 4.156], [8.893, 4.664, 1.154], [5.986, 0.673, 4.3], [2.703, 1.599, 10.659]], "Se": [[11.96, 4.908, 5.425], [6.663, 4.532, 0.24], [1.074, 1.521, 1.521], [10.388, 5.496, 14.428], [12.859, 3.986, 1.711], [1.231, 3.831, 13.489], [12.568, 6.081, 11.21], [13.949, 7.512, 7.806], [7.806, 5.272, 5.282], [8.556, 4.282, 8.822], [10.399, 7.073, 8.077], [12.445, 12.376, 14.287], [1.122, 14.009, 7.019], [1.757, 13.004, 3.436], [6.344, 2.458, 11.608], [13.042, 12.622, 5.103], [2.954, 14.181, 10.245], [12.305, 0.271, 2.357], [9.372, 2.714, 2.434], [4.423, 14.125, 13.878], [0.403, 2.238, 10.311], [11.363, 8.971, 13.831], [0.637, 5.183, 3.919], [11.136, 0.692, 6.274], [0.531, 11.48, 12.055], [14.489, 1.739, 4.838], [11.557, 8.769, 4.818], [7.9, 1.279, 5.602], [9.277, 14.767, 13.712], [4.144, 2.773, 9.132], [10.258, 2.67, 11.528], [12.064, 9.933, 10.12], [5.545, 2.834, 3.3], [0.841, 10.285, 6.299], [9.175, 11.589, 11.977], [9.374, 6.14, 2.975], [9.21, 11.499, 0.998], [12.034, 13.947, 11.034]], "Te": [[5.699, 11.599, 4.575], [14.343, 7.424, 12.5], [6.095, 12.239, 13.62], [14.091, 13.83, 8.678], [8.722, 11.738, 4.242], [5.099, 7.405, 9.898], [3.428, 6.025, 11.75], [5.025, 10.611, 0.808], [4.937, 9.147, 5.595], [3.976, 0.075, 5.807], [12.873, 7.966, 2.775], [7.324, 8.167, 13.23], [1.419, 7.732, 10.703], [0.788, 10.091, 0.718], [8.687, 8.406, 2.039], [8.725, 7.79, 10.889], [2.649, 6.842, 6.823], [5.512, 0.911, 0.554], [0.742, 7.62, 4.881], [3.369, 2.48, 13.086], [5.527, 14.143, 10.02], [9.813, 11.57, 6.833], [14.909, 12.546, 1.682], [0.401, 10.744, 9.669], [5.665, 13.189, 7.234], [7.643, 10.923, 8.394], [6.413, 4.587, 7.347], [11.266, 11.778, 2.681], [2.932, 10.591, 8.41], [0.778, 14.419, 12.851], [6.985, 8.398, 7.331], [2.857, 10.65, 13.821], [6.726, 14.069, 2.304], [4.769, 10.104, 10.538], [12.569, 1.768, 14.043], [2.399, 2.745, 7.27], [8.667, 14.874, 9.377], [12.856, 1.336, 8.036], [3.13, 4.88, 0.967], [3.129, 7.32, 14.488], [4.816, 6.297, 2.847], [3.166, 8.585, 2.339], [3.766, 4.844, 5.26], [6.87, 4.826, 12.638], [0.661, 4.307, 8.809]]}}, "structure_relaxed_by_dft": {"cubic_cell_side_angstrom": 14.991, "positions_angstrom": {"Ge": [[10.266, 0.239, 11.603], [0.505, 12.378, 5.551], [14.094, 1.875, 2.735], [12.881, 0.056, 4.959], [8.471, 2.412, 10.353], [10.258, 9.642, 11.8], [13.461, 5.378, 3.589], [0.24, 1.623, 14.433], [10.039, 12.585, 14.068], [13.196, 14.286, 13.248], [9.554, 7.649, 14.691], [12.065, 7.78, 9.394], [12.039, 7.125, 6.33], [7.951, 3.342, 4.379], [9.03, 4.617, 1.282], [6.146, 0.876, 4.33], [2.794, 1.714, 10.52]], "Se": [[12.108, 4.921, 5.491], [6.836, 4.268, 0.341], [1.117, 1.345, 1.64], [10.488, 5.459, 14.58], [13.065, 3.855, 1.815], [1.295, 3.667, 13.666], [12.4, 6.118, 11.072], [13.815, 7.748, 7.787], [8.02, 5.424, 5.555], [8.871, 4.306, 9.038], [10.246, 7.256, 7.92], [12.399, 12.309, 14.39], [1.353, 13.918, 7.177], [1.607, 12.835, 3.456], [6.545, 2.389, 11.757], [13.144, 12.675, 5.382], [3.069, 14.31, 10.385], [12.402, 0.199, 2.605], [9.664, 2.847, 2.777], [4.104, 13.731, 14.79], [0.647, 2.649, 10.126], [11.321, 8.977, 13.839], [0.755, 5.259, 4.003], [11.388, 0.754, 6.677], [0.282, 11.479, 12.018], [14.663, 1.677, 5.026], [11.533, 8.712, 4.62], [7.912, 1.46, 5.848], [9.384, 14.848, 13.801], [4.428, 2.677, 9.032], [10.455, 2.605, 11.679], [11.908, 10.04, 10.156], [5.716, 3.104, 3.462], [1.031, 10.282, 6.435], [9.027, 11.646, 12.128], [9.379, 6.227, 3.005], [8.913, 11.627, 0.95], [12.153, 13.902, 11.137]], "Te": [[5.505, 11.575, 2.82], [14.171, 7.393, 12.396], [5.86, 12.134, 13.808], [14.403, 13.989, 8.857], [9.458, 13.212, 4.788], [4.981, 7.022, 9.993], [3.256, 5.685, 11.698], [4.724, 10.022, 0.553], [4.547, 10.175, 4.97], [4.081, 14.926, 5.574], [12.939, 7.815, 2.68], [7.33, 8.022, 13.388], [1.332, 7.642, 10.764], [0.438, 10.016, 0.6], [8.609, 8.417, 1.998], [8.55, 7.903, 10.926], [2.639, 7.091, 6.842], [5.538, 0.75, 0.435], [0.633, 7.748, 4.966], [3.379, 2.349, 13.047], [5.611, 14.249, 9.868], [10.009, 11.522, 6.915], [14.668, 12.378, 1.873], [0.568, 10.604, 9.588], [5.638, 13.268, 7.221], [7.634, 10.6, 7.95], [6.746, 4.795, 7.654], [10.788, 11.934, 2.73], [3.275, 10.966, 9.03], [0.783, 14.5, 12.987], [6.707, 8.813, 6.063], [2.308, 10.794, 13.639], [7.228, 14.646, 2.291], [4.715, 9.664, 10.943], [12.607, 1.593, 14.321], [2.743, 2.898, 7.121], [8.839, 14.954, 9.449], [13.337, 1.443, 8.208], [3.319, 4.952, 1.033], [2.923, 7.175, 14.373], [4.786, 6.639, 2.804], [2.604, 8.499, 2.135], [3.989, 5.133, 5.312], [6.948, 4.75, 12.834], [1.291, 4.774, 8.526]]}}, "run_times": ["melt and quench on a learned NEP in LAMMPS, and an anneal on PET-MAD-S 1.6, 6 runs (100 atoms): 972 to 1,249 s each on 4 vCPUs (AMD EPYC).", "r²SCAN+rVV10 relaxation in VASP, 6 runs (100 atoms): 773 to 2,276 s each on 16 vCPUs (AMD EPYC, Intel Xeon).", "r²SCAN response to a field in VASP, with no result, 3 runs: 148 to 4,271 s each on 16 vCPUs (AMD EPYC, Intel Xeon).", "r²SCAN+rVV10 elastic constants in VASP, 6 runs (100 atoms): 710 to 1,393 s each on 16 vCPUs (AMD EPYC, Intel Xeon).", "HSE06 levels in VASP, 4 runs (100 atoms): 177 to 291 s each on 16 vCPUs (AMD EPYC, Intel Xeon).", "r²SCAN optical spectrum in VASP, 4 runs (100 atoms): 520 to 923 s each on 16 vCPUs (AMD EPYC, Intel Xeon).", "r²SCAN response to a field in VASP (100 atoms): 2,826 s on 16 vCPUs (AMD EPYC).", "r²SCAN+rVV10 force constants in VASP (100 atoms): 747 s on 16 vCPUs (AMD EPYC)."]}